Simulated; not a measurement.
{"formula": "MnPtZn", "space_group": "P-62m", "property": "plasma frequency and Fermi velocity", "method": {"name": "r²SCAN", "program": "The DFT code and BoltzTraP2 26.3.1", "known_error": "In our tests on 28 metals, its plasma frequencies missed the measured ones by 13% in the median and were mostly too high, most of all in the magnets Fe and FeSn, at 1.7 and 2.6 times the measured."}, "notes": ["BoltzTraP2 interpolated the bands from 1105 irreducible k-points. The sums over the Fermi surface are at 300 K, without spin–orbit coupling. The plasma frequency is Drude's, unscreened. All electrons are taken to have one mean free path λ, which isn't calculated. Correlations that make electrons heavier are left out.", "These are the figures of the magnetic order that is given, and can change much with that order.", "The remaining notes are on the crystal's structure and ground state.", "r²SCAN can give a metal moments that are too large, or that the real one lacks, and can choose the wrong order.", "r²SCAN's large moments on Mn made several metals' volumes over 5% too large in our tests."], "structure": {"cell": {"a": 7.387, "c": 2.811}, "sites": [["Mn", "3f", 0.3747, 0, 0], ["Pt", "1a", 0, 0, 0], ["Pt", "2d", "1/3", "2/3", 0.5], ["Zn", "3g", 0.7047, 0, 0.5]], "relaxed_in": "r²SCAN", "starting_structure": "a calculated one from the Alexandria database"}, "values": {"plasma_frequency_eV": 3.36, "rms_fermi_velocity_1e5_m_per_s": 3.84, "resistivity_times_mean_free_path_1e-16_ohm_m2": 18.5, "lowest_plasma_frequency_eV": 2.78, "highest_plasma_frequency_eV": 3.62, "resistivity_times_mean_free_path_along_best_axis_1e-16_ohm_m2": 15.9, "resistivity_times_mean_free_path_along_worst_axis_1e-16_ohm_m2": 27.5}, "ground_state": {"method": "r²SCAN", "program": "dft", "energy_above_hull_meV_per_atom": 29, "magnetic_order": "antiferromagnetic"}, "notes_on_the_results": {"notes": ["The plasma frequency is 3.62 eV in the ab plane and 2.78 along c, with a root mean square of 3.36. On their own k-mesh, these sums have 0.43 states per eV and atom at the Fermi level.", "The resistivity times λ is 15.9 × 10⁻¹⁶ Ω m² in the ab plane and 27.5 along c, with a harmonic mean of 18.5."]}, "run_times": {"this_property": ["r²SCAN single point with band energies, 12 runs (18 atoms, 441 k-points, spin-polarised): from 25 s (bands at 84 k-points) to 3.5 min (bands at 320 k-points) on 16 vCPUs, summing to 21 min.", "BoltzTraP2, band interpolation and Boltzmann transport, 5 runs (18 atoms): from 3 s (10 bands, 40 irreducible k-points) to 13 s (12 bands, 1,105 irreducible k-points) on 4 vCPUs (AMD EPYC), summing to 30 s.", "Together these used 5.8 vCPU-hours."]}}